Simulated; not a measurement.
{"formula": "BaSi4O9", "space_group": "P-6c2", "property": "point defect", "of": {"defect": "C on O's site", "site": ["O", "6k", 0.4024, 0.2567, 0.25]}, "method": {"name": "HSE06 supercell at one k-point, with the atoms relaxed from where r²SCAN left them after a search in PBEsol, and corrected for its size, with r²SCAN's changes of energy in a larger supercell of 224 atoms", "program": "VASP 6.6.1, with our DFT code for the band gap and the permittivities, and pydefect 0.10.1 for the correction", "known_error": "Only two deep acceptors' levels were checked, which were 0.06 and 0.13 eV deeper than measured; those tests had no larger supercell and no relaxation in the hybrid."}, "notes": ["The remaining notes are on the crystal's structure and ground state.", "The gap in r²SCAN is typically 20 to 30% too narrow, by our tests."], "caution": "Some of these results are doubtful; see the notes after them.", "values": {"host_band_gap_eV": 6.19, "stable_charges": [4, 2, 0, -1, -2], "further_charges_may_be_stable": true, "transition_levels": [{"charges": "+4/+2", "above_valence_band_eV": 1.73, "below_conduction_band_eV": 4.46}, {"charges": "+2/0", "above_valence_band_eV": 2.02, "below_conduction_band_eV": 4.17}, {"charges": "0/-1", "above_valence_band_eV": 2.93, "below_conduction_band_eV": 3.26}, {"charges": "-1/-2", "above_valence_band_eV": 4.56, "below_conduction_band_eV": 1.63}], "capture_of_a_carrier": {"charge_before": 0, "captures": "electron", "zero_phonon_line_eV": 3.26, "relaxation_energy_eV": 1.59, "mean_phonon_energy_meV": 74, "huang_rhys_factor": 21.5, "classical_barrier_to_nonradiative_capture_eV": 0.44, "emission_peak_if_radiative_eV": 1.67, "emission_width_at_300_K_eV": 0.85}}, "structure": {"cell": {"a": 6.511, "c": 9.376}, "sites": [["Ba", "2a", 0, 0, 0], ["Si", "2c", "1/3", "2/3", 0], ["Si", "6k", 0.4544, 0.0328, 0.25], ["O", "6k", 0.4024, 0.2567, 0.25], ["O", "12l", 0.1102, 0.4395, 0.107]], "relaxed_in": "r²SCAN", "starting_structure": "a calculated one from the Materials Project"}, "ground_state": {"method": "r²SCAN", "program": "our DFT code", "energy_above_hull_meV_per_atom": 9, "magnetic_order": "none"}, "notes_on_the_results": {"notes": ["Charges from +4 to −2 were calculated, in a supercell of 84 atoms whose images lie 11.3 Å apart. There, at one mean-value k-point, away from Γ, VASP relaxed 64 defect structures with PBEsol, and then, with r²SCAN, the best at each charge that the defect held. A relaxation stops, often at its first step in the second functional, once it is predicted to gain under 4 meV more in the first or 8 meV in the second, and that gain is counted. One that runs out of steps may have up to 50 meV left. The size correction (after Kumagai and Oba) uses a static permittivity of 7.6 to 8.3 by axis. Each of two sites of O had its own search through the charges. The numbers here are for the site O1, on which the defect costs least in r²SCAN, to within 0.05 eV, at a charge of 0.", "VASP then relaxed the perfect cell and seven of the defect's structures in HSE06, on the same lattice. The perfect cell's atoms moved by up to 0.01 Å, which gained 0.01 eV, and the defect's structures were given the same moves beforehand. The valence-band top is the perfect cell's highest level, moved by r²SCAN's step from its k-point to the true top, and the gap of 6.2 eV is HSE06's by our DFT code.", "With r²SCAN, VASP also relaxed the states that are stable or nearly so in a larger supercell, of 224 atoms whose images lie 14.7 Å apart, and corrected them likewise. That changed their energies by +0.91 eV at +4, +0.27 eV at +3, −0.01 eV at +2, −0.20 eV at +1, 0.00 eV at 0, −0.02 eV at −1 and +0.06 eV at −2. HSE06 wasn't run in that cell, and its energies at those charges are given the same changes. A still larger cell might move a level by up to as much again, either way.", "As the Fermi level rises through the gap, the defect's charge goes from +4 to +2, then 0, then −1, then −2. (+4/+2) lies 1.73 eV above the valence-band top and 4.46 eV below the conduction-band bottom. It takes more than one electron at once, but there the charge +3 lies 0.05 eV higher, so near that a negative U isn't shown. (+2/0) lies 2.02 eV above the valence-band top and 4.17 eV below the conduction-band bottom. It takes more than one electron at once (negative U), and there the charge +1 lies 0.86 eV higher. (0/−1) lies 2.93 eV above the valence-band top and 3.26 eV below the conduction-band bottom. (−1/−2) lies 4.56 eV above the valence-band top and 1.63 eV below the conduction-band bottom.", "Counting from the valence-band top, the study from r²SCAN's energies, in the same gap, has (+4/+3) at 1.26 eV; (+3/+2) at 1.78 eV; (+2/0) at 1.85 eV; (0/−1) at 3.00 eV; (−1/−2) at 4.66 eV.", "At a charge of −2, it has 2 Si at 1.72 Å, where O had 2 Si at 1.65 Å, and lies 0.4 Å off the site. At a charge of −1, with one unpaired electron and 74% of the atoms' spin on one C, it has 2 Si at 1.77 Å, where O had 2 Si at 1.65 Å, and lies 0.3 Å off the site. At a charge of 0, with two unpaired electrons and 79% of the atoms' spin on one C, it has 2 Si at 1.80 Å, where O had 2 Si at 1.65 Å. At a charge of +2, it has 1 O at 1.23 Å, where O had 2 Si at 1.65 Å (of which 2 Si are now 1.92 to 2.02 Å away), and lies 0.9 Å off the site, and one O atom has moved 1.2 Å towards the defect's site. At a charge of +4, it has 2 O at 1.29 Å, where O had 2 Si at 1.65 Å (of which 2 Si are now 1.97 to 2.26 Å away), and lies 1.0 Å off the site, and 2 Si atoms have moved 1.0 to 1.1 Å away from the defect's site.", "The defect's own relaxation in HSE06 gained 0.05 eV at +4, 0.05 eV at +3, 0.03 eV at +2, 0.04 eV at +1, 0.01 eV at 0, 0.01 eV at −1 and 0.02 eV at −2.", "At a charge of 0 the defect can capture an electron from the conduction-band bottom, which frees 3.26 eV. The atoms then move, by 4.0 amu^½ Å in mass-weighted distance, and give 1.59 eV to phonons, so the emission peaks at 1.67 eV. Of that relaxation, 0.50 eV is the correction for the cell's size, mostly for the ions' polarisation beyond it. The motion and its forces are only those within the cell. By the forces that set off that motion, the phonons' mean energy is 74 meV, and so the Huang–Rhys factor is 22. That makes the band 0.81 eV wide at half its height in the cold, and 0.85 eV at 300 K. The two states' parabolas cross 0.44 eV up, which is the classical barrier to capture without light. Any error in HSE06's gap passes into these energies. Stiff modes rule the phonons' mean energy, so the Huang–Rhys factor is a lower bound. In our one test, HSE06 put the emission of C in GaN 0.6 eV too low.", "The levels on the other site are only for information, and are from r²SCAN's energies in the first supercell, counted from HSE06's valence-band top. On O2 it costs 0.30 eV more in mid-gap, and has (+2/+1) at 2.37 eV; (+1/−1) at 3.38 eV; (−1/−2) at 4.27 eV.", "No charge more positive than +4 was calculated, though it may reach one, so a level may be missing. Each charge's spin was chosen in PBEsol, at a k-point that splits degenerate levels, so a higher one may be the true one. Only the nearest neighbours are listed, so longer bonds may be left out. An element's sites are numbered in the order in which the structure lists them.", "HSE06 often makes so wide a gap too narrow, by a few tenths of an eV or, in the widest, by over 2 eV, so levels may lie further from one edge or both than is given, and one just inside the true gap may be missed."]}, "run_times": {"this_property": ["Our DFT code, r²SCAN single point (28 atoms, 48 k-points): 16 s on 4 vCPUs (Intel Xeon 6975P-C).", "Our DFT code, HSE06 single point with band energies (28 atoms, 18 k-points, bands at 2 k-points): 70 s on 16 vCPUs (AMD EPYC).", "Our DFT code, r²SCAN single point with band energies (28 atoms, 75 k-points, bands at 4 k-points): 17 s on 4 vCPUs (AMD EPYC).", "Our DFT code, r²SCAN DFPT Γ-point phonons, permittivity and Born charges with their ground state (28 atoms, 48 k-points, further k-points of its own for the field's response): 5 s on one H100 GPU.", "pydefect, finite-size charge corrections, 70 runs: 2 to 4 s each on 4 vCPUs, summing to 2.6 min.", "Its runs, timed or not, include those on the perfect crystal, and the semilocal search for the defect's structures."]}}